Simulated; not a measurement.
{"material": "amorphous SiO₂/largely crystalline HfO₂ with an oxide layer of 50% Li and 50% U", "family": "dipole layers between amorphous silica and largely crystalline hafnia", "design": {"dopant": "Li", "codopant": "U", "share": 50}, "added_cations_1e14_per_cm2": {"Li": 3.63, "U": 3.63}, "method": "Learned potentials made this structure. NEP89 quenched the two films, and PET-MAD relaxed them, and then, with every mass set to 25 u, melted the middle of the stack at 5000 K, held it at 3200 K for 4.5 ps, cooled it to 1400 K in 9 ps and then to 100 K, and relaxed it. r²SCAN at 500 eV (PAW, Γ point, dipole correction) then relaxed it for up to 12 steps, towards 0.12 eV/Å. Atoms tagged 0 stayed where the potentials put them, and those tagged 2 moved as one body. The undoped stacks' and crystalline oxides' values were calculated beforehand in the DFT code, with the same PAW files. A threshold shift is the vacuum step of a blank, which is the same stack with a layer of HfO₂, less this stack's.", "check_against_measurements": "This method missed its check: for six elements, differences between mean shifts were 0.32 V off, where 0.25 was allowed and predicting no change gives 0.44. That supports a large change's direction, and not its size. The other quantities are unchecked. No measured shift was compared for Li. No measured shift was compared for U.", "limits": "There is no silicon channel, gate metal or fixed charge, and the layer was put at the interface by hand. The potentials have no explicit long-range electrostatics. PET-MAD's energies favour large dipoles more than r²SCAN's do, so it probably exaggerates differences between layers. The slab's free faces can set its gap. The melt's height is fixed by an assumed volume for each oxide, which the added thickness mostly repeats.", "note": "This is one small glass. Its step scatters from glass to glass by 0.6 to 1.2 V, depending on the layer, so only the mean of many is a prediction. A state's shares are as the DFT code divides it among the atoms, and another division would give other shares.", "zero_of_the_shifts": "The blank only adds HfO₂ to HfO₂, which should shift nothing, yet its vacuum step lies 0.26 ± 0.05 V from that of the stack with no layer, for an unknown cause. So the zero of these shifts is unsure by about that much, and those from the blank were mostly more negative than the measured ones.", "threshold_shift_of_all_cells_V": {"mean": -0.603, "standard_error": 0.077, "cells": 122, "mean_from_the_stack_with_no_layer": -0.338}, "r2SCAN": {"vacuum_step_hafnia_less_silica_eV": -0.821, "slab_gap_eV": 2.064, "highest_filled_state_shares": {"O": 0.9, "Si": 0.02, "Hf": 0.01, "U": 0.05, "Li": 0.02}, "lowest_empty_state_shares": {"O": 0.11, "Si": 0.0, "Hf": 0.01, "U": 0.89, "Li": 0.0}, "threshold_shift_V": -0.195, "largest_force_left_eV_per_angstrom": 0.212, "dopants": {"Li": {"effective_coordination_number": 3.23, "oxygen_bond_angstrom": 1.998, "share_of_its_oxygens_on_Si": 0.55, "share_of_its_oxygens_on_Hf": 0.36}, "U": {"effective_coordination_number": 4.7, "oxygen_bond_angstrom": 2.026, "share_of_its_oxygens_on_Si": 0.32, "share_of_its_oxygens_on_Hf": 0.5}}, "Si_O_Si_bridges": 42, "oxygens_on_one_Si": 12, "O_O_bonds": 0}, "structure_from_the_learned_potentials": {"cell_angstrom": [10.5, 10.5, 29.0], "elements": "O Si O O O Si Si Si Si O O Si O O O O Si O O O O O O Si O Si O O O O O Si O O O O Si O O Si O O Si O Si Si O O O Si Si Si Si O Si Si O Si O O O Si Si O O O O O O O O O O Hf O O O Hf Hf Hf O O O Hf O O O O Hf Hf Hf Hf O Hf Hf O O O O O Hf Hf O O O Hf Hf Hf O O O O O O O Hf O O O O O O O Hf O O Hf Hf Hf O O Hf O O O O Hf O O O O O O Hf O O U Li O U O O O O O U O O U Li Li O Li O O O", "tags": "1001110111111100000110001101011101111010101110000101000111010000011100012222111221212111111121221122212122212222111211122112121221112211221122121111111111111111111111", "positions_angstrom": [[5.244, 9.846, 12.795], [4.524, 10.298, 5.96], [1.972, 4.996, 6.506], [3.051, 10.435, 9.849], [3.146, 6.876, 12.815], [5.816, 2.312, 11.18], [3.104, 3.962, 7.077], [1.991, 7.944, 13.086], [5.282, 10.088, 14.411], [1.104, 8.692, 10.061], [3.601, 4.032, 18.177], [1.856, 9.905, 10.819], [7.148, 8.601, 11.482], [9.915, 2.605, 10.997], [4.598, 0.019, 7.598], [3.506, 0.895, 5.297], [0.924, 6.164, 6.972], [7.426, 4.479, 6.354], [9.435, 8.549, 8.67], [0.456, 7.448, 12.745], [5.642, 6.68, 12.401], [1.912, 10.171, 6.902], [0.801, 6.593, 8.541], [9.848, 1.529, 6.305], [2.36, 9.268, 12.212], [9.91, 6.415, 12.098], [3.828, 8.836, 5.736], [5.01, 4.897, 13.879], [4.62, 3.964, 6.41], [4.531, 2.701, 10.226], [4.218, 5.153, 11.03], [0.043, 7.688, 9.45], [3.237, 8.404, 8.255], [5.48, 2.463, 12.743], [10.446, 4.909, 12.131], [8.372, 6.633, 12.625], [5.954, 9.731, 11.315], [7.57, 10.186, 7.554], [2.054, 3.644, 10.559], [2.565, 8.672, 6.781], [0.759, 0.548, 11.123], [9.697, 3.078, 6.711], [4.24, 5.698, 12.603], [1.88, 8.275, 14.638], [3.019, 1.14, 16.059], [2.15, 1.126, 6.18], [9.974, 0.565, 7.618], [9.91, 5.659, 6.588], [6.497, 2.114, 6.941], [3.576, 4.02, 10.074], [7.138, 0.727, 6.37], [9.651, 1.01, 11.137], [8.919, 4.444, 7.06], [8.658, 4.427, 8.678], [4.135, 9.626, 8.883], [7.25, 4.522, 9.644], [5.22, 9.126, 9.966], [7.041, 6.946, 11.692], [6.092, 4.233, 8.556], [6.268, 0.769, 10.882], [2.488, 2.455, 7.076], [8.942, 10.105, 8.436], [6.124, 3.7, 7.012], [1.508, 7.546, 6.298], [8.492, 1.073, 5.525], [7.181, 5.977, 10.35], [8.872, 0.288, 9.89], [9.785, 6.774, 10.517], [3.309, 4.565, 8.542], [6.03, 0.002, 5.424], [0.724, 1.404, 5.448], [7.066, 3.326, 10.734], [3.642, 2.746, 21.885], [5.393, 3.863, 22.166], [0.146, 5.273, 21.684], [5.386, 5.234, 23.635], [1.834, 4.029, 20.078], [6.983, 0.278, 19.56], [8.679, 8.072, 18.462], [7.145, 1.28, 23.276], [7.143, 0.024, 21.694], [2.576, 2.64, 15.618], [1.892, 10.484, 23.648], [5.386, 2.918, 18.075], [7.14, 7.997, 21.876], [4.232, 0.781, 14.96], [1.867, 9.451, 19.996], [4.245, 9.467, 17.812], [0.199, 0.198, 19.565], [3.638, 0.012, 19.527], [0.208, 5.411, 19.569], [4.062, 3.008, 14.09], [3.631, 5.274, 21.684], [7.282, 5.328, 19.582], [8.896, 3.862, 22.169], [8.889, 5.237, 23.636], [2.894, 4.386, 13.104], [9.071, 6.552, 19.736], [8.898, 10.484, 23.646], [5.393, 10.485, 23.649], [5.39, 9.115, 22.176], [1.907, 2.839, 18.414], [3.64, 0.022, 21.692], [9.851, 7.277, 17.08], [0.145, 2.747, 21.887], [3.636, 6.525, 23.27], [1.893, 3.864, 22.172], [9.004, 2.718, 18.162], [0.144, 0.025, 21.688], [0.139, 7.999, 21.88], [5.396, 2.427, 23.695], [1.885, 7.677, 23.699], [0.183, 4.113, 18.02], [0.293, 1.651, 18.089], [5.427, 9.481, 20.108], [3.644, 1.278, 23.276], [5.347, 3.195, 15.977], [4.426, 7.002, 18.759], [2.681, 1.905, 12.914], [1.896, 2.427, 23.703], [5.391, 7.675, 23.698], [0.124, 2.707, 13.879], [8.852, 4.018, 19.968], [7.138, 6.528, 23.265], [4.911, 5.828, 16.466], [7.136, 5.273, 21.68], [3.484, 5.514, 19.576], [8.891, 9.115, 22.172], [0.145, 1.276, 23.276], [8.872, 9.325, 20.079], [5.481, 4.308, 19.911], [8.103, 0.228, 16.339], [7.147, 2.748, 21.882], [8.886, 7.677, 23.696], [1.928, 8.198, 17.293], [9.898, 9.778, 17.841], [1.889, 9.115, 22.173], [3.638, 7.998, 21.885], [6.802, 0.056, 14.845], [3.532, 1.43, 17.62], [1.89, 5.235, 23.646], [8.894, 2.428, 23.702], [9.045, 1.93, 16.234], [0.139, 6.529, 23.269], [6.908, 7.029, 18.627], [1.7, 0.238, 16.01], [0.612, 8.801, 16.233], [10.172, 4.254, 10.126], [2.066, 1.403, 19.781], [1.217, 3.133, 12.388], [4.893, 8.781, 15.26], [9.476, 9.611, 15.24], [1.787, 6.504, 19.439], [7.172, 4.178, 17.848], [6.877, 7.245, 16.092], [5.346, 7.983, 17.194], [8.842, 1.335, 19.651], [7.847, 4.405, 14.795], [6.413, 5.107, 15.616], [8.734, 2.371, 13.445], [0.412, 1.846, 15.568], [7.213, 9.515, 17.834], [8.518, 9.725, 13.465], [8.915, 0.698, 12.508], [5.258, 1.481, 19.562], [7.083, 1.561, 17.825]]}, "structure_after_r2SCAN": {"cell_angstrom": [10.5, 10.5, 29.0], "elements": "O Si O O O Si Si Si Si O O Si O O O O Si O O O O O O Si O Si O O O O O Si O O O O Si O O Si O O Si O Si Si O O O Si Si Si Si O Si Si O Si O O O Si Si O O O O O O O O O O Hf O O O Hf Hf Hf O O O Hf O O O O Hf Hf Hf Hf O Hf Hf O O O O O Hf Hf O O O Hf Hf Hf O O O O O O O Hf O O O O O O O Hf O O Hf Hf Hf O O Hf O O O O Hf O O O O O O Hf O O U Li O U O O O O O U O O U Li Li O Li O O O", "tags": "1001110111111100000110001101011101111010101110000101000111010000011100012222111221212111111121221122212122212222111211122112121221112211221122121111111111111111111111", "positions_angstrom": [[5.282, 9.768, 12.597], [4.524, 10.298, 5.96], [1.972, 4.996, 6.506], [3.103, 10.4, 9.91], [3.131, 6.748, 12.395], [5.864, 2.234, 11.056], [3.104, 3.962, 7.077], [2.065, 7.787, 12.96], [5.414, 9.914, 14.206], [1.126, 8.686, 10.065], [3.8, 3.877, 17.818], [1.878, 9.881, 10.851], [7.268, 8.58, 11.379], [9.928, 2.564, 10.959], [4.598, 0.019, 7.598], [3.506, 0.895, 5.297], [0.924, 6.164, 6.972], [7.426, 4.479, 6.354], [9.435, 8.549, 8.67], [0.476, 7.393, 12.752], [5.67, 6.727, 12.28], [1.912, 10.171, 6.902], [0.801, 6.593, 8.541], [9.848, 1.529, 6.305], [2.336, 9.226, 12.259], [9.93, 6.374, 12.068], [3.828, 8.836, 5.736], [5.099, 4.82, 13.645], [4.62, 3.964, 6.41], [4.583, 2.572, 10.07], [4.37, 4.97, 10.951], [0.053, 7.699, 9.443], [3.237, 8.404, 8.255], [5.477, 2.347, 12.602], [10.48, 4.884, 12.034], [8.391, 6.599, 12.611], [6.05, 9.685, 11.167], [7.57, 10.186, 7.554], [2.118, 3.53, 10.488], [2.565, 8.672, 6.781], [0.802, 0.546, 11.128], [9.697, 3.078, 6.711], [4.344, 5.67, 12.427], [2.178, 7.843, 14.55], [3.177, 0.89, 15.858], [2.15, 1.126, 6.18], [9.974, 0.565, 7.618], [9.91, 5.659, 6.588], [6.497, 2.114, 6.941], [3.634, 3.9, 10.002], [7.138, 0.727, 6.37], [9.678, 0.98, 11.152], [8.919, 4.444, 7.06], [8.658, 4.427, 8.678], [4.135, 9.626, 8.883], [7.259, 4.498, 9.626], [5.291, 9.067, 9.856], [7.105, 6.939, 11.624], [6.092, 4.233, 8.556], [6.368, 0.716, 10.738], [2.488, 2.455, 7.076], [8.942, 10.105, 8.436], [6.124, 3.7, 7.012], [1.508, 7.546, 6.298], [8.492, 1.073, 5.525], [7.225, 5.953, 10.315], [8.905, 0.251, 9.906], [9.778, 6.816, 10.52], [3.309, 4.565, 8.542], [6.03, 0.002, 5.424], [0.724, 1.404, 5.448], [7.093, 3.284, 10.683], [3.826, 2.644, 21.502], [5.576, 3.76, 21.783], [0.33, 5.171, 21.301], [5.57, 5.131, 23.252], [1.975, 3.956, 19.648], [7.17, 0.139, 19.203], [8.865, 7.877, 18.261], [7.329, 1.178, 22.893], [7.327, -0.079, 21.311], [2.644, 2.412, 15.56], [2.075, 10.381, 23.265], [5.574, 2.758, 17.774], [7.324, 7.895, 21.494], [4.391, 0.605, 14.772], [2.058, 9.352, 19.613], [4.474, 9.336, 17.446], [0.419, 0.117, 19.19], [3.817, -0.099, 19.169], [0.362, 5.426, 19.059], [4.115, 2.918, 13.945], [3.815, 5.171, 21.302], [7.474, 5.146, 19.237], [9.08, 3.759, 21.786], [9.073, 5.134, 23.253], [2.881, 4.305, 13.081], [9.154, 6.424, 19.607], [9.082, 10.382, 23.263], [5.577, 10.382, 23.266], [5.574, 9.012, 21.793], [2.06, 2.749, 17.98], [3.823, -0.08, 21.309], [10.302, 6.877, 17.312], [0.329, 2.644, 21.504], [3.82, 6.422, 22.887], [2.077, 3.762, 21.79], [9.184, 2.571, 17.772], [0.328, -0.078, 21.305], [0.323, 7.896, 21.497], [5.58, 2.324, 23.313], [2.069, 7.575, 23.316], [0.345, 3.975, 17.602], [0.474, 1.5, 17.642], [5.617, 9.344, 19.721], [3.828, 1.175, 22.893], [5.476, 3.077, 15.676], [4.635, 6.874, 18.447], [2.71, 1.813, 12.874], [2.079, 2.324, 23.32], [5.574, 7.572, 23.315], [0.261, 2.68, 13.838], [9.053, 3.884, 19.542], [7.322, 6.425, 22.882], [5.094, 5.723, 16.18], [7.319, 5.17, 21.297], [3.642, 5.351, 19.228], [9.075, 9.012, 21.789], [0.329, 1.173, 22.893], [9.04, 9.23, 19.723], [5.663, 4.156, 19.547], [8.35, -0.053, 16.025], [7.331, 2.645, 21.499], [9.07, 7.574, 23.314], [2.16, 8.084, 17.099], [10.085, 9.571, 17.482], [2.072, 9.012, 21.79], [3.822, 7.895, 21.503], [6.957, -0.215, 14.615], [3.756, 1.211, 17.377], [2.073, 5.132, 23.264], [9.078, 2.325, 23.32], [9.186, 1.686, 15.821], [0.323, 6.426, 22.887], [7.123, 6.815, 18.226], [1.894, -0.061, 15.762], [0.824, 8.498, 16.013], [10.131, 4.195, 10.113], [2.207, 1.314, 19.392], [1.261, 3.08, 12.306], [5.029, 8.546, 14.966], [9.67, 9.189, 14.988], [2.019, 6.424, 19.162], [7.352, 4.003, 17.464], [7.127, 6.992, 15.694], [5.541, 7.809, 16.906], [9.06, 1.208, 19.26], [7.973, 4.128, 14.453], [6.602, 4.958, 15.308], [8.884, 2.221, 13.805], [0.641, 1.622, 15.382], [7.405, 9.304, 17.51], [8.617, 9.467, 13.179], [9.0, 0.628, 12.542], [5.466, 1.356, 19.266], [7.27, 1.374, 17.474]]}, "run_times": ["melt and quench of 2 cells with the learned potential PET-MAD, 64 runs (166 atoms): 2,204 to 5,526 s each on 4 vCPUs (AMD EPYC, Intel Xeon).", "r²SCAN relaxation, 127 runs (166 atoms): 460 to 5,782 s each on 16 vCPUs (AMD EPYC, Intel Xeon).", "HSE06 single point, 4 runs (166 atoms): 668 to 1,312 s each on 16 vCPUs (AMD EPYC, Intel Xeon)."]}